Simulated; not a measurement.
{"formula": "AcMgOsO6", "space_group": "P312", "property": "effective masses", "method": {"name": "r²SCAN without spin–orbit coupling or phonons, as the bare bands' conductivity masses, averaged over each edge's carriers at 300 K", "program": "The DFT code and BoltzTraP2 26.3.1", "known_error": "Our tests don't cover masses that fail their checks, or that are from a gap under 0.1 eV."}, "notes": ["Carrier masses, by BoltzTraP2 on the DFT code's bands in r²SCAN without spin–orbit coupling, whose gap is 0.05 eV. They are averaged over the carriers in all of a band edge's valleys at 300 K, with one relaxation time. The figures in these notes are only a guide, and aren't given as values.", "The remaining notes are on the crystal's structure and ground state.", "The magnetic orders were compared without spin–orbit coupling, which is strong on Os, and can change which is lowest.", "r²SCAN can choose the wrong magnetic order, or give one to a crystal that really has none."], "caution": "Some of these results are doubtful; see the notes after them.", "values": {"electron_mass_mₑ": null, "hole_mass_mₑ": null}, "structure": {"cell": {"a": 5.234, "c": 5.278}, "sites": [["Mg", "1a", 0, 0, 0], ["Ac", "1d", "1/3", "2/3", 0.5], ["Os", "1e", "2/3", "1/3", 0], ["O", "6l", 0.357, 0.0562, 0.7961]], "relaxed_in": "r²SCAN", "starting_structure": "a calculated one from the Alexandria database"}, "ground_state": {"method": "r²SCAN", "program": "dft", "energy_above_hull_meV_per_atom": 9, "magnetic_order": "antiferromagnetic", "kind_of_order_is_decided_in_this_method": false}, "notes_on_the_results": {"notes": ["Electrons: 6.73 mₑ in the ab plane and 5.26 along c, with a harmonic mean of 6.16. Their density-of-states mass, with all bands and valleys, is 8.22 mₑ. Two bands of one spin meet at the edge, to within 5 meV.", "Holes: 1.83 mₑ in the ab plane and 14.1 along c, with a harmonic mean of 2.58. Their density-of-states mass, with all bands and valleys, is 3.89 mₑ. At the edge's own wavevector, the next band of its spin lies 1.87 eV lower. Among the states within 0.1 eV of the edge, that vertical distance falls to about 1.72 eV.", "The magnetic cell is twice as large as the crystal's primitive cell. That folds the bands, so the next band can be the same one, brought from another wavevector.", "With a gap under 0.1 eV the masses are unsure, since a slight error in the levels could close it, or change a light mass greatly.", "The remaining notes are on the crystal's structure and ground state.", "The magnetic order is undecided, since the lowest states are too close to rank with confidence.", "The Os ions lie on a symmetry axis and, by a rough count from the net moment, may have their d level partly filled. Uniform strains that split it led to no clearly lower state, but no run started from a Jahn–Teller distortion that alternates from ion to ion. So r²SCAN could have missed a gap that needs such a distortion, or an order of the orbitals or charges.", "Without a U, the gap in r²SCAN of a compound with moments on an open d shell can be several times too narrow."]}, "run_times": {"this_property": ["r²SCAN single point with band energies, 6 runs (18 atoms, 500 k-points, spin-polarised): from 34 s (bands at 1 k-point) to 2.3 min (bands at 192 k-points) on 16 vCPUs, summing to 9.3 min.", "BoltzTraP2, band interpolation and Boltzmann transport (18 atoms, 10 bands, 200 irreducible k-points): 7 s on 4 vCPUs (AMD EPYC).", "Together these used 2.5 vCPU-hours."]}}